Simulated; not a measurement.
{"formula": "ScPtSn", "space_group": "P-62m", "property": "Mössbauer parameters", "of": {"nucleus": "119Sn"}, "method": {"name": "r²SCAN", "program": "dft", "known_error": "In our tests its isomer shifts missed 27 measured ones by 0.12 mm/s on average, and its splittings were typically a quarter off, and too large for tin(II)."}, "notes": ["The parameters are for atoms at rest. The splitting has the sign of eQVzz, for the excited nucleus's tabulated quadrupole moment Q of −132 mb (Stone, IAEA, INDC(NDS)-0833, 2021).", "The isomer shift is against CaSnO₃ or SnO₂, from the density at the nucleus by a straight line that is fitted to measured shifts. How well it ranks similar crystals hasn't been tested.", "Spin–orbit coupling is left out, which can move the gradients at and beside Pt and Sn. In our tests it moved some heavy elements' by next to nothing, and Bi's in Bi₂Se₃ by over half.", "The remaining notes are on the crystal's structure and ground state.", "A real form can lie above another if it is made at high pressure or temperature. DFT can also misrank two forms, as r²SCAN puts rutile above anatase, and hcp Co above bcc."], "structure": {"cell": {"a": 7.382, "c": 3.723}, "sites": [["Sc", "3f", 0.3954, 0, 0], ["Pt", "1a", 0, 0, 0], ["Pt", "2d", "1/3", "2/3", 0.5], ["Sn", "3g", 0.7296, 0, 0.5]], "relaxed_in": "r²SCAN", "starting_structure": "a calculated one from the Materials Project"}, "values": {"sites": {"Sn": {"isomer_shift_mm_per_s": 1.56, "quadrupole_splitting_mm_per_s": 0.71, "Vzz_1e21_V_per_m2": -8.12, "asymmetry": 0.54, "Vzz_axis": "at right angles to c"}}}, "ground_state": {"method": "r²SCAN", "program": "dft", "energy_above_hull_meV_per_atom": 36, "magnetic_order": "none"}, "notes_on_the_results": {"notes": ["By Löwdin's projections, Sn's valence shell holds 1.40 s and 3.10 p electrons, of which the p orbital along the axis of Vzz holds 1.12 electrons, and the two across it 0.99 each on average. These counts move charge from anions to cations, so they compare only between sites with like neighbours, and to about 0.03 electron. So small an imbalance says little about the gradient. In a few test crystals an s electron was worth about +3.6 mm/s of shift, and a p electron −0.4.", "The remaining notes are on the crystal's structure and ground state.", "The crystal lies 36 meV per atom above another structure of this formula, one from OQMD in space group F-43m."]}, "run_times": {"this_property": ["r²SCAN single point with electric field gradients (9 atoms, 2,662 k-points): 26 s on 16 vCPUs (AMD EPYC).", "r²SCAN single point with electric field gradients (9 atoms, 1,377 k-points): 19 s on 4 vCPUs (AMD EPYC).", "r²SCAN single point (9 atoms, 637 k-points): 16 s on 4 vCPUs (AMD EPYC).", "Together these used 9.3 vCPU-minutes."]}}